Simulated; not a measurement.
{"title": "A matched pair for the selective deposition of Mo: MoCl₅, with no inhibitor, on WC(0001) and on SiO₂", "precursor": "MoCl₅ [molybdenum pentachloride]", "co-reactant": "H₂ [hydrogen]", "series": ["Selective deposition: MoCl₅ [molybdenum pentachloride], with no inhibitor, on two surfaces. The first is each member in turn, and the second is amorphous SiO₂ with 4.1 OH per nm²", "Selective deposition: each precursor, with no inhibitor, on two surfaces. The first is bare WC(0001), ending in W, and the second is amorphous SiO₂ with 4.1 OH per nm²"], "method": "Plane-wave PAW DFT, on periodic slabs. Learned potentials quenched any glass and proposed the poses and paths, and r²SCAN+rVV10 refined the lowest, so it gives the structures, bond lengths and charges. The other functionals' energies are single points on those structures, with hybrids only where the slab has a gap. A lower pose or path may exist, and only a few sorts of first reaction were searched.", "known_errors": "Such calculations failed our test of whether they predict a measured selectivity. A kinetic rule, which we fixed beforehand, turned their energies into a call of growth on one surface, on the other, or with no selectivity. It was right for 22 of 50 published cases (44%), where always saying “no selectivity” is right for 25. Of the 25 selective cases it got 6 and had 3 backwards, and it called 9 of the other 25 selective. Where all the functionals agreed it was right for 19 of 38. On 24 further cases it got 11, as does that same guess. This tests the slabs, the energies and that rule together, and says nothing of any one energy's accuracy. The simpler comparisons of rates that are given here weren't tested themselves, and neither they nor the methods' agreement should be read as a forecast of whether or where a film grows. Each surface is one small, ideal patch, which is taken to stay as it is. A rate is that of the most reactive site that was found, however scarce, so a face with few such sites can seem as reactive as one with many. Steps, grain boundaries, dirt, later reactions, the precursor's decomposition in the gas and the growth of nuclei are left out, so a ratio of first steps' rates isn't a film's selectivity. This method's transition states missed our check against measurements: r²SCAN+rVV10 put 18 of 19, mostly of small molecules on silicon and metals, lower against the gas than experiments do, and was off by 0.38 eV on average (76% of their mean size, or 3.7 decades in a rate at 250 °C), and rev-vdW-DF2 by 0.30 eV (59%). A second check judged r²SCAN+rVV10's mean errors by pass marks that we fixed beforehand. Its measurements are mostly of small molecules, and its desorptions mostly of weakly bound ones, near 200 K. The 55 free-energy barriers to desorption from metals were 22% off, mostly too high, which passes, but is no better than guessing one value for all (rev-vdW-DF2 was 30% off, mostly too low, and misses). Without Au and Ag r²SCAN+rVV10's error is 32%, which would miss. The 31 on bare oxides and graphite were 18% off, which passes (rev-vdW-DF2 was 29% off, and misses). The 20 prefactors of desorption were 1.5 decades off, mostly too high, which only just passes, but is no better than guessing one value for all. The 16 free-energy barriers to a first reaction on metals were 26% off, mostly too low, which misses (rev-vdW-DF2 was 26% off, mostly too low, and misses). The 14 free-energy barriers to a layer's decomposition on metals were 51% off, mostly too high, which misses, and is no better than guessing one value for all (rev-vdW-DF2 was 50% off, and misses). The worst was four times too high, in a perfect layer that left its fragments no free site, and 3 more layers gave no value. The 10 chances that a precursor reacts at a collision were 4.2 decades off, too high in 8, which misses, and is no better than guessing one value for all (rev-vdW-DF2 was 4.0 decades off, too high in 8, and misses). About half of those references are our estimates from the dose that saturates a face, whereas the calculation is for its best site. The 12 chances that H₂ or CH₄ reacts at a collision with a metal were 1.6 decades off, too high in 12, which passes (rev-vdW-DF2 was 1.0 decades off, too high in 10, and passes). The 43 full layers' densities were 27% off, which misses. On metals the outcome was right for 42 of 43 molecules that react on heating, and 18 of 27 that leave whole, which misses. Another 5 of its slowest cases hadn't ended. No rate was checked for a precursor of Mo, Ru or Hf, on a native oxide, or for any precursor on a layer. The SiO₂ slab isn't in its lowest form. The values here count from the slab as it was prepared, unless they say otherwise.", "definitions": "Energies are electronic ones, in eV, with no zero-point term. A binding energy, a top and a reaction energy count from the surface and the molecule apart, and are negative where they lie lower. A reaction's top is its highest saddle, or what stands in for one, and its products may lie higher still. Its barrier is that top above the whole molecule's bound state, as it's given. No barrier was searched between that state and the gas or a path's start, so the desorption barrier is taken as the binding's size. A reaction's values are those of the site where its path was followed, and its product may lie lower at another. A table of the fastest reaction's rates takes each method's own fastest at each temperature. A star marks what is bound to the surface, and ·H a molecule or ligand that has taken up a hydrogen.", "rates": {"about": "Rates are by transition-state theory, from each named method's energies on r²SCAN+rVV10's structures, with a value for each temperature. The spread is the range of the methods' logarithms. rev-vdW-DF2 and optB88-vdW are close kin, so their agreement shows little. Gases are ideal, with their translation, rigid rotation, symmetry number and spin. Calculated vibrations are r²SCAN+rVV10's harmonic ones, of the whole molecule and of the surface's light atoms that it engages. A small imaginary one counts as real, and any under 50 cm⁻¹ is raised to that. Estimated vibrations come from a rule of ours, which turns a gas's rigid motions into soft vibrations and is fitted to calculated ones, so their prefactors are only typical ones. On 919 calculated states, most of them outside that fit, it misses the free energy's thermal part by 12% on average (about 13-fold in a rate at 280 °C), and by far more with bulky ligands, so it's shifted to match a like calculated state where there is one. Where H₂ meets a precursor's fragment, the estimate for a top or an added product is instead the median of the like calculated ones, which misses those by 7% on average. Every site is taken to cover 0.2 nm², to match the calculated one, to ignore its neighbours and to trap each molecule that strikes it while it's empty. Desorption follows from that by detailed balance. “At once” marks a constant over kT/h, about 10¹³ s⁻¹, where this theory fails and no spread is given. A reaction's rate is how fast an unreacted site is converted for good, if that were its only reaction. A product can fall back until its by-product leaves, or until a further step uses it up, which is assumed to take a second. Only the time that a site spends unreacted is counted, so a rate can exceed that step's. A reaction with no barrier, whose product lies below the bound molecule, is taken straight from the gas, with no wait as that molecule, so its rate is an upper limit. An H atom that splits off an arriving molecule on a metal is assumed not to return. The rate includes the wait for a molecule, so it can't exceed the collisions, and methods that all reach that limit may still differ on the barrier. Tunnelling, other conformers and a weakly bound molecule's free gliding are left out, so the spread isn't the whole error. These are single steps on an ideal face, and not rates of growth.", "celsius": [250, 400, 550], "pressures_Pa": {"precursor": 10, "co-reactant": 100}}, "surfaces": {"WC(0001)": {"is": "bare WC(0001), ending in W", "work_function_eV": {"r²SCAN+rVV10": 5.17}}, "SiO₂": {"is": "amorphous SiO₂ with 4.1 OH per nm²", "note": "This is one patch of 1.5 nm² of one glass, whose sites differ from each other and from other patches'. It has strained small rings, and hollows about 5 Å deep.", "slab's_band_edges_from_the_vacuum_eV": {"r²SCAN+rVV10": {"highest_filled": -8.15, "lowest_empty": -1.93}, "HSE06-D3(BJ)": {"highest_filled": -9.09, "lowest_empty": -1.75}}}}, "precursor_on_the_clean_surfaces": {"WC(0001)": {"cell": "0.88 nm², 84 atoms before the gas, 3×3 k-points and 510 eV", "doubts": ["Some of these results are doubtful; see the notes after them."], "whole_molecule": {"held_by": "8 bonds between its Cl and the face's W", "shortest_distances_Å": {"its Cl to the face's W": 2.47}, "its_most_stretched_bond": "Mo–Cl, by 27%", "bader_charge_of_the_bound_molecule_e": -1.83, "binding_energy_eV": {"r²SCAN+rVV10": -6.48, "rev-vdW-DF2": -5.95, "optB88-vdW": -5.84, "spread": "0.64 eV (10%)"}, "vibrations": "calculated", "desorption": {"log10_prefactor_per_second_at_400_C": 18.5, "log10_rate_constant_per_second": {"r²SCAN+rVV10": [-42.5, -28.9, -20.3], "rev-vdW-DF2": [-37.5, -25.0, -17.1], "optB88-vdW": [-36.4, -24.2, -16.4], "spread": [6.1, 4.7, 3.9]}}}, "fastest_reaction_by_r²SCAN+rVV10_at_400_C": {"equation": "MoCl₅ → MoCl₄* + Cl*", "doubts": ["Some of these results are doubtful; see the notes after them."], "sort": "scission of its Mo–Cl bond", "bader_charge_of_the_gas's_atoms_at_its_end_e": -2.1, "reaction_energy_eV": {"r²SCAN+rVV10": -6.71, "rev-vdW-DF2": -6.45, "optB88-vdW": -6.32, "spread": "0.39 eV (6%)"}, "vibrations": "calculated", "notes_on_the_results": {"doubts": ["No barrier was found on the path to its product, so its rate is an upper limit.", "Its reaction energy is that of a lower form of the product, to which no way was calculated."]}}, "log10_rate_of_the_fastest_reaction_per_site_per_second": {"r²SCAN+rVV10": [4.1, 4.1, 4.0], "rev-vdW-DF2": [4.1, 4.1, 4.0], "optB88-vdW": [4.1, 4.1, 4.0], "spread": [0.0, 0.0, 0.0]}, "notes_on_the_results": {"doubts": ["The bound molecule has a bond far longer than in the gas (Mo–Cl, by 27%), so it's only loosely called whole.", "The search for poses also met a reacted state (MoCl₅ → MoCl₃* + Cl* + Cl*) at about -7.3 eV in r²SCAN+rVV10, below the bound molecule and every product on the surface that is given. No path to it is given, so the molecule may be held more firmly than these values and rates suggest."]}}, "SiO₂": {"cell": "1.45 nm², 101 atoms before the gas, 1×1 k-points and 540 eV", "whole_molecule": {"held_by": "1 bond between its Mo and the face's O and 1 hydrogen bond between its Cl and the face's H", "shortest_distances_Å": {"its Mo to the face's O": 2.28, "its Cl to the face's H": 2.11}, "bader_charge_of_the_bound_molecule_e": -0.04, "binding_energy_eV": {"r²SCAN+rVV10": -1.08, "rev-vdW-DF2": -0.9, "optB88-vdW": -1.18, "HSE06-D3(BJ)": -1.15, "spread": "0.28 eV (26%)"}, "vibrations": "calculated", "desorption": {"log10_prefactor_per_second_at_400_C": 17.6, "log10_rate_constant_per_second": {"r²SCAN+rVV10": [8.3, 10.4, 11.7], "rev-vdW-DF2": [10.0, 11.7, 12.8], "optB88-vdW": [7.4, 9.7, 11.1], "HSE06-D3(BJ)": [7.6, 9.9, 11.3], "spread": [2.6, 2.0, 1.7]}}}, "fastest_reaction_by_r²SCAN+rVV10_at_400_C": {"equation": "O–H* + MoCl₅ → O–MoCl₄* + HCl", "doubts": ["Some of these results are doubtful; see the notes after them."], "sort": "exchange of its Cl with the face's O–H", "lengths_at_its_top_Å": {"O–H, parting": 1.83, "H–Cl, forming": 1.31, "Mo–O, forming": 1.96}, "barrier_eV": {"r²SCAN+rVV10": 0.66, "rev-vdW-DF2": 0.6, "optB88-vdW": 0.56, "HSE06-D3(BJ)": 0.64, "spread": "0.10 eV (15%)"}, "reaction_energy_with_the_by_product_in_the_gas_eV": {"r²SCAN+rVV10": -0.2, "rev-vdW-DF2": -0.15, "optB88-vdW": -0.4, "HSE06-D3(BJ)": -0.35, "spread": "0.25 eV (125%)"}, "the_same_with_the_product_settled_to_a_lower_form_which_the_rates_do_not_use_eV": {"r²SCAN+rVV10": -0.67, "rev-vdW-DF2": -0.5, "optB88-vdW": -0.65, "HSE06-D3(BJ)": -0.72, "spread": "0.22 eV (33%)"}, "desorption_barrier_of_the_by_product_eV": {"r²SCAN+rVV10": 0.34, "rev-vdW-DF2": 0.31, "optB88-vdW": 0.4, "HSE06-D3(BJ)": 0.37, "spread": "0.09 eV (26%)"}, "vibrations": "calculated", "log10_prefactor_per_second_at_400_C": 13.3, "notes_on_the_results": {"doubts": ["Another proposed path, which might be lower, came to nothing in DFT."]}}, "log10_rate_of_the_fastest_reaction_per_site_per_second": {"r²SCAN+rVV10": [3.1, 2.3, 1.8], "rev-vdW-DF2": [2.2, 1.6, 1.2], "optB88-vdW": [4.1, 3.7, 3.1], "HSE06-D3(BJ)": [3.8, 3.0, 2.4], "spread": [1.9, 2.1, 1.9]}, "other_reactions": [{"equation": "MoCl₅ → MoCl₄* + Cl*", "no_result": "DFT followed it, but its top, its product or its rate was unsound, so its values are left out. As calculated it wasn't clearly faster than those that are given, though it might be."}]}}, "co_reactant_on_the_clean_surface": {"WC(0001)": {"cell": "0.88 nm², 84 atoms before the gas, 3×3 k-points and 510 eV", "whole_molecule": {"held_by": "2 bonds between its H and the face's W", "shortest_distances_Å": {"its H to the face's W": 1.9}, "its_most_stretched_bond": "H–H, by 14%", "bader_charge_of_the_bound_molecule_e": -0.13, "binding_energy_eV": {"r²SCAN+rVV10": -0.54, "rev-vdW-DF2": -0.45, "optB88-vdW": -0.41, "spread": "0.13 eV (24%)"}, "vibrations": "calculated", "desorption": {"log10_prefactor_per_second_at_400_C": 14.4, "log10_rate_constant_per_second": {"r²SCAN+rVV10": [10.2, 11.1, 11.7], "rev-vdW-DF2": [11.0, 11.7, 12.2], "optB88-vdW": [11.4, 12.1, 12.5], "spread": [1.2, 1.0, 0.8]}}}, "fastest_reaction_by_r²SCAN+rVV10_at_400_C": {"equation": "H₂ → H* + H*", "doubts": ["Some of these results are doubtful; see the notes after them."], "sort": "scission of its H–H bond", "lengths_at_its_top_Å": {"H–H, parting": 1.17}, "bader_charge_of_the_gas's_atoms_at_its_end_e": -1.15, "barrier_eV": {"r²SCAN+rVV10": 0.18, "rev-vdW-DF2": 0.19, "optB88-vdW": 0.21, "spread": "0.03 eV (17%)"}, "top_eV": {"r²SCAN+rVV10": -0.35, "rev-vdW-DF2": -0.26, "optB88-vdW": -0.2, "spread": "0.15 eV (43%)"}, "reaction_energy_eV": {"r²SCAN+rVV10": -2.3, "rev-vdW-DF2": -2.0, "optB88-vdW": -1.91, "spread": "0.39 eV (17%)"}, "vibrations": "calculated", "log10_prefactor_per_second_at_400_C": 12.7, "notes_on_the_results": {"doubts": ["Its reaction energy is that of a lower form of the product, to which no way was calculated."]}}, "log10_rate_of_the_fastest_reaction_per_site_per_second": {"r²SCAN+rVV10": [6.2, 6.1, 5.9], "rev-vdW-DF2": [6.1, 5.9, 5.6], "optB88-vdW": [5.9, 5.6, 5.3], "spread": [0.3, 0.5, 0.6]}}}, "comparison": {"about": "These are calculated steps on ideal slabs, and no forecast of whether or where a film grows, even where the methods agree. A rule that we built on such steps called 22 of 50 published cases of selective deposition rightly (44%), where always saying “no selectivity” gets 25. What follows comes from the same states as the rates above. The precursor's uptake is how often an empty site gains it for at least a second. Where the bound molecule stays that long, every collision is assumed to count, less any that a calculated saddle before that state turns back. Otherwise it's the collisions times the chance of its likeliest reaction that leaves its central atom there. It has a range where a product can fall back or carry that atom off, or where the whole molecule, if it ignored its neighbours, would fill most sites but leaves within a second, as the further step that uses that state up takes a second or no time. Where r²SCAN+rVV10 has a by-product leave within that second, its calculated exit is the further step, and gives no range.", "log10_of_the_precursor's_uptake_on_WC(0001)_over_that_on_SiO₂": {"r²SCAN+rVV10": [1.0, 1.8, 2.2], "rev-vdW-DF2": [2.0, 2.5, 2.8], "optB88-vdW": [0.0, 0.4, 1.0], "spread": [2.0, 2.1, 1.8]}, "at_400_C": "By r²SCAN+rVV10, on WC(0001) the precursor binds by 6.5 eV and stays, and is assumed to be taken up at every collision, which is an upper limit, as any barrier on its way in is left out. On WC(0001) its bound state already has a bond far longer than in the gas, and so is partly reacted. On SiO₂ the precursor is taken up by reacting (O–H* + MoCl₅ → O–MoCl₄* + HCl), at about 10^2 s⁻¹. On SiO₂ that reaction may have an easier way than the one that is given, so the rate may be too low. Its calculated uptake is at least tenfold faster on WC(0001) by r²SCAN+rVV10 and rev-vdW-DF2, but within tenfold on the two by optB88-vdW. It's over 1 s⁻¹ on both by all 3 methods."}, "run_times": {"about": "Measured hours of all the calculations that this pair draws on, most of which other records share. A card is a GPU.", "programs": ["dft", "dft", "PET-MAD-S 1.6.0", "simple-dftd3 1.7"], "r²SCAN+rVV10": {"core_hours": 442.66}, "rev-vdW-DF2": {"core_hours": 21.76}, "optB88-vdW": {"core_hours": 20.7}, "HSE06-D3(BJ)": {"core_hours": 6.76, "card_hours": 0.06}, "ωB97M-V": {"core_hours": 2.57}, "searches, and other runs": {"core_hours": 93.37, "card_hours": 0.05}}}